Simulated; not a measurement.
{"molecule": "NbO2", "what": "The cross section and rate for the ionisation of niobium dioxide by electrons, with its polarisability, in the gas", "formula": "NbO2", "about": "Each species is calculated as one molecule in vacuum, in its lowest form found. Molecules are chosen to fill series, and some have never been made.", "series": ["The ions of MO2, in the gas"], "method": {"structure": "The lowest form found of the neutral, a doublet, from starts that the learned potential OrbMol-v2 proposed. It was relaxed in ωB97X-D3(BJ), in PySCF.", "cross_section": "The binary-encounter-Bethe (BEB) model of Kim and Rudd (Phys. Rev. A 50, 3954), a formula with no fitted constant, on the binding and kinetic energies of Hartree–Fock orbitals from PySCF 2.15.1. Those are in def2-TZVP. The level with the largest share (99%) of the orbital that ωB97X-D3(BJ)'s ion lacks is moved to ωB97M-V's vertical ionisation energy, as is any that lies above that, and the others keep Hartree–Fock's energies, which are often too deep. The rates depend strongly on those levels, so they're rougher than the peak. It's the total over all the ions that a collision gives, but leaves out excitation followed by autoionisation. Orbitals of like energies are listed together. Atoms beyond Ne have that basis uncontracted, and SBKJC core potentials, after Huo and Kim (Chem. Phys. Lett. 319, 576). Ionisation from those cores is left out.", "on_G₀W₀'s_levels": "The same sum, on ωB97X-D3(BJ)'s orbitals in that basis, with their binding energies from PySCF's G₀W₀ (density-fitted, by analytic continuation), and with no level moved. Each estimates a band of the photoelectron spectrum, without spin–orbit coupling, though beyond about 20 eV a real band often breaks up into satellites. Levels that DFT puts deeper than 40 eV only keep DFT's energies, and are marked so. A level's make-up is Löwdin's, in the free atoms' orbitals. Each spin has levels of its own, which only roughly stand for the ion's multiplets.", "dipole_and_polarisability": "ωB97M-V without its VV10 term, in PySCF, with all electrons in x2c-TZVPPall and diffuse functions. The polarisability is the electronic part alone, from the dipole in small static fields."}, "checks_against_measurements": ["On 1 measured peak cross section of a transition metal's compound, BEB on Hartree–Fock's levels is off by 0.30 Å² (2.0%), but that is too few to judge. BEB on G₀W₀'s levels is off by 9.7%.", "The rates, and the cross sections away from the peak, aren't checked.", "On 23 measured first photoelectron bands of transition metals' compounds (mostly closed shells), G₀W₀ is off by a mean of 0.25 eV (2.6%) and at most 0.7 eV, which passes the limit of 5% that was set beforehand. Their deeper levels aren't checked.", "On 16 measured polarisabilities (of hydrides, halides, three metallocenes and OsO4), ωB97M-V is off by a mean of 0.31 Å³ (3.6%), which passes the limit of 6% that was set beforehand, as do its trends. It had no case like this one, so this counts as unchecked."], "vertical_ionisation_energy_eV": {"ωB97M-V": 7.84, "PBE0-D3(BJ)": 7.98, "r²SCAN-D4": 7.92, "B2GP-PLYP-D3(BJ)": 7.68, "CCSD(T)": 7.76}, "Hartree–Fock_orbitals_[binding_eV,kinetic_eV,electrons]": [[8.5, 25.4, 1, "moved to the ionisation energy"], [11.8, 60.8, 1], [12.3, 48.6, 1], [12.5, 64.0, 1], [12.9, 48.0, 1], [12.9, 59.6, 1], [13.3, 64.9, 1], [13.8, 56.4, 1], [14.2, 55.4, 1], [14.5, 61.8, 1], [15.0, 63.1, 1], [15.2, 54.0, 2], [31.7, 81.3, 2], [32.8, 83.1, 2], [46.6, 46.8, 1], [48.6, 45.4, 4], [49.7, 45.0, 1], [77.3, 30.8, 2], [559.2, 794.6, 4]], "BEB_cross_section_Å²": {"8 eV": 0.0204, "10 eV": 0.299, "12 eV": 0.557, "15 eV": 1.29, "20 eV": 2.92, "30 eV": 4.99, "50 eV": 6.72, "70 eV": 7.26, "100 eV": 7.28, "200 eV": 6.09, "500 eV": 3.75, "1000 eV": 2.32}, "its_peak": {"eV": 84, "Å²": 7.34}, "BEB_rate_coefficient_for_Maxwellian_electrons_m³_per_s": {"kT = 2 eV": {"value": 3.4e-16, "with_the_methods'_highest_and_lowest_ionisation_energies": [3.2e-16, 3.8e-16]}, "kT = 3 eV": {"value": 2.1e-15, "with_the_methods'_highest_and_lowest_ionisation_energies": [2e-15, 2.2e-15]}, "kT = 5 eV": {"value": 1.1e-14, "with_the_methods'_highest_and_lowest_ionisation_energies": [1.1e-14, 1.2e-14]}, "kT = 10 eV": {"value": 5.3e-14, "with_the_methods'_highest_and_lowest_ionisation_energies": [5.2e-14, 5.3e-14]}}, "on_G₀W₀'s_levels": {"G₀W₀_levels_[binding_eV,kinetic_eV,electrons,make-up]": [[7.9, 25.2, 1, "47% Nb 5s, 33% Nb 4d"], [10.7, 65.3, 2, "98% O 2p"], [11.7, 64.6, 2, "74% O 2p"], [12.1, 54.7, 2, "77% O 2p, 21% Nb 4d"], [12.5, 53.7, 2, "68% O 2p, 30% Nb 4d"], [13.0, 62.7, 2, "67% O 2p, 22% Nb 4d"], [13.4, 53.3, 2, "68% O 2p, 30% Nb 4d"], [27.0, 84.0, 4, "80% O 2s"], [42.4, 45.7, 2, "99% Nb 4p", "DFT's"], [43.3, 45.0, 4, "91% Nb 4p", "DFT's"], [67.9, 30.9, 2, "96% Nb 4s", "DFT's"], [522.7, 793.9, 4, "100% O 1s", "DFT's"]], "BEB_cross_section_Å²": {"8 eV": 0.0159, "10 eV": 0.292, "12 eV": 0.653, "15 eV": 1.82, "20 eV": 3.68, "30 eV": 5.97, "50 eV": 7.88, "70 eV": 8.44, "100 eV": 8.39, "200 eV": 6.96, "500 eV": 4.25, "1000 eV": 2.62}, "its_peak": {"eV": 82, "Å²": 8.49}, "BEB_rate_coefficient_for_Maxwellian_electrons_m³_per_s": {"kT = 2 eV": 4.1e-16, "kT = 3 eV": 2.6e-15, "kT = 5 eV": 1.4e-14, "kT = 10 eV": 6.4e-14}, "agreement": "Its first level, at 7.88 eV, is within 1% of ωB97M-V's vertical ionisation energy. Its peak is 16% above that on Hartree–Fock's levels, and its rate at kT = 3 eV is 24% above theirs."}, "in_ωB97M-V": {"dipole_moment_D": 5.6, "mean_polarisability_Å³": 13.2}, "atoms_in_ωB97X-D3(BJ)_Å": "Nb 0.000 0.000 0.000; O -0.122 -1.674 0.260; O 1.388 0.496 0.842", "run_times": ["ωB97X-D3(BJ) relaxations of a neutral species, with its vibrations, and its single points in four functionals and with spin–orbit coupling, and its ions at that structure, its Hartree–Fock orbitals and its dipole in small fields, in PySCF (3 atoms): 250 s on 4 vCPUs (Intel Xeon).", "ωB97X-D3(BJ) single points of a neutral and its cation, with the neutral's Hartree–Fock orbitals and G0W0 levels, in PySCF (3 atoms): 29 s on 4 vCPUs (Intel Xeon)."]}